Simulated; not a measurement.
{"formula": "V5NiRu6", "space_group": "Immm", "property": "magnetocrystalline anisotropy and orbital moments", "method": {"name": "r²SCAN with spin–orbit coupling, in the projected form, by second variation, summed by tetrahedra, without the spins' canting", "program": "dft", "known_error": "On 20 ferromagnetic metals in our tests, given their measured structures and orders, it had the measured easy direction for 16 and the anisotropy constant within a factor of two for 10, but another order can reverse its sign. r²SCAN has no unique form for spins that can tilt. On 60 random magnets with small cells, in the DFT code but with smearing, older PAW data and coarser k-meshes, the spin–orbit part in its multicollinear form, which we trust less, differed from the projected form's by a median of 21%, and had the other sign for 6."}, "notes": ["The anisotropy is for 0 K, and includes the dipolar energy. We haven't tested the orbital moments against measurements."], "caution": "The crystal's structure or ground state is in some doubt; see the notes after the results.", "values": {"anisotropy_constant_MJ_per_m3": 0.17, "anisotropy_energy_meV_per_magnetic_atom": 0.028, "easy_axis": "b", "hard_axis": "c", "direction_is_clear_of_the_k_point_error": true, "spin_magnetisation_T": 0.06, "orbital_moments_μB": {"spins along b": {"V1": -0.003, "V2": -0.006, "V3": -0.006, "Ni": 0.056, "Ru1": 0.015, "Ru2": 0.01}, "spins along a": {"V1": -0.007, "V2": -0.007, "V3": -0.006, "Ni": 0.052, "Ru1": 0.014, "Ru2": 0.012}}}, "structure": {"cell": {"a": 4.201, "b": 5.996, "c": 12.545}, "sites": [["V", "2a", 0, 0, 0], ["V", "4i", 0, 0, 0.3451], ["V", "4j", 0.5, 0, 0.1692], ["Ni", "2d", 0.5, 0, 0.5], ["Ru", "4h", 0, 0.2595, 0.5], ["Ru", "8l", 0, 0.2448, 0.1699]], "relaxed_in": "r²SCAN", "starting_structure": "a calculated one from the Alexandria database"}, "ground_state": {"method": "r²SCAN", "program": "dft", "energy_above_hull_meV_per_atom": 30, "magnetic_order": "ferrimagnetic"}, "notes_on_the_results": {"notes": ["In the calculated order, spins are opposed in all of the Ni–V2 pairs at 2.86 Å and in none of the V1–V3 pairs at 2.99 Å. An element's sites are numbered as they come in the structure. The real crystal's pattern can be another.", "Spin–orbit coupling is added to the collinear state by second variation. In r²SCAN the spin moments within atomic spheres are V1 0.45, V2 0.47, V3 0.54, Ni −0.63, Ru1 −0.27, Ru2 −0.20 μB. The magnetic atoms are taken to be those of V1, V2, V3 and Ni.", "The easiest direction is b. Spins along a cost 0.0279 meV per magnetic atom more, and along c, the hardest, 0.0291. The barrier between the first two is K = 0.170 MJ/m³, to within about 0.020 from the k-points and how they are summed.", "In meV per magnetic atom, the energy along a less that along b is made of +0.0225 from spin–orbit coupling in second variation with smearing, +0.0056 from removing the smearing and −0.0002 from the dipolar fields between the atoms (without a sample's shape). Half the change in each element's spin–orbit energy is V −0.0027, Ni +0.0032, Ru +0.0205. That splits what two elements cause together equally between them, and would add up to the first part if second order were exact.", "Orbital moments are means over a site's atoms, projected on orthogonalised (Löwdin) atomic orbitals, in second variation, and positive where parallel to the atom's spin.", "The anisotropy field 2|K|/M would be 7.6 T and the hardness 8.19, but no field, magnetic hardness or energy product is given as a value where μ₀M is under 0.2 T.", "The dipolar part is summed over the spin density of the run without spin–orbit coupling. It leaves out each atom's field on itself, taking an atom to be all the points that lie nearest to it.", "In its projected form, r²SCAN sees the spin density only along the direction that is being tested, so a tilt of the spins away from that direction has no exchange field. Symmetry lets the spins cant when they lie along some of these directions. The projected form leaves out the energy of that canting, which can exceed the whole anisotropy, and reverse its sign.", "The finest k-mesh has 1,944 points. The directions' energies are summed on it by tetrahedra, which have no smearing but converge more slowly with the k-mesh. The density, the spin and orbital moments and the elements' shares have a Gaussian smearing of 0.1 eV. The PAW data and the cutoff, of 528 eV, are the defaults of the DFT code.", "The remaining notes are on the crystal's structure and ground state.", "DFT often gives a metal weak moments that the real one lacks, so this one's may not be real."]}, "run_times": {"this_property": ["r²SCAN single point (12 atoms, 243 k-points, spin-polarised): 23 s on 8 vCPUs (Intel Xeon).", "NumPy and SciPy, dipolar sum over the spin density: 4 s on 8 vCPUs (Intel Xeon).", "r²SCAN single point with force-theorem magnetic anisotropy, continued from the converged state (12 atoms, 243 k-points, 1,944-point k-mesh for the non-self-consistent bands, spin-polarised): 4.4 min on 8 vCPUs (Intel Xeon).", "Together these used 39 vCPU-minutes."]}}